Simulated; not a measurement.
{"formula": "SrLa2Br8", "space_group": "C2/m", "property": "effective masses", "method": {"name": "r²SCAN+rVV10 without spin–orbit coupling or phonons, as the bare bands' conductivity masses, averaged over each edge's carriers at 300 K", "program": "The DFT code and BoltzTraP2 26.3.1"}, "notes": ["A carrier's mass is the harmonic mean over directions.", "The distance to the next band is the least at one k-point, among the states within 0.1 eV of the edge.", "A density-of-states mass gives the effective density of states at 300 K, and can lie under the conductivity mass where a band isn't parabolic.", "Values are capped at 50 mₑ. A heavier mass is only rough, and the interpolation's noise can make it far too light.", "Coordinates of k are in the reciprocal axes of the conventional cell.", "The remaining notes are on the crystal's structure and ground state.", "The gap of a halide in r²SCAN+rVV10 is typically 25 to 35% too narrow, by our tests."], "caution": "Some of these results are doubtful; see the notes after them.", "values": {"electron_mass_mₑ": "over 50", "electron_masses_by_direction_mₑ": {"at 4° from the normal to the ab plane": 28, "along b": "over 50", "at 4° from a": "over 50"}, "electron_mass_within_layers_mₑ": "over 50", "electron_density_of_states_mass_mₑ": 22, "effective_density_of_conduction_states_at_300_K_per_cm3": 2.6e+21, "conduction_bottom_at": "zone-boundary point k = (1, 0, 0)", "distance_to_the_next_conduction_band_eV": 0.0, "hole_mass_mₑ": 1.6, "hole_masses_by_direction_mₑ": {"at 20° from [101]": 0.82, "along b": 2.2, "at 30° from [10−1]": 5.2}, "hole_mass_within_layers_mₑ": 1.2, "hole_density_of_states_mass_mₑ": 1.8, "effective_density_of_valence_states_at_300_K_per_cm3": 6e+19, "valence_top_at": "Γ", "distance_to_the_next_valence_band_eV": 0.12}, "structure": {"cell": {"a": 21.577, "b": 4.335, "c": 7.705, "beta": 88.86}, "sites": [["Sr", "2a", 0, 0, 0], ["La", "4i", 0.3377, 0, 0.6692], ["Br", "4i", 0.1083, 0, 0.5479], ["Br", "4i", 0.1426, 0, 0.0433], ["Br", "4i", 0.2658, 0, 0.3144], ["Br", "4i", 0.4793, 0, 0.7399]], "relaxed_in": "r²SCAN+rVV10", "starting_structure": "a calculated one from the Alexandria database"}, "ground_state": {"method": "r²SCAN+rVV10", "program": "dft", "energy_above_hull_meV_per_atom": 52, "magnetic_order": "none"}, "notes_on_the_results": {"notes": ["Electrons, whose edge lies at the zone-boundary point k = (1, 0, 0): 28.5 mₑ at 4° from the normal to the ab plane, 98 along b and 120 at 4° from a, with a harmonic mean of 56. Within the layers the mass runs from 64 mₑ at 16° from [101] to 98 along b, with a harmonic mean of 77. Their density-of-states mass, with all bands and valleys, is 22.0 mₑ. At the edge's own wavevector, the next band lies 0.07 eV higher. Among the states within 0.1 eV of the edge, that vertical distance falls to zero."], "on_the_method": {"known_error": "We have no test on bands as narrow as its electrons', whose masses depend strongly on the functional, and whose real carriers often hop as small polarons, while in our tests the holes' masses of nine semiconductors were 13% off HSE06's."}}, "run_times": {"this_property": ["r²SCAN+rVV10 single point with band energies, 6 runs (11 atoms, 36 k-points): from 7 s (bands at 46 k-points) to 34 s (bands at 320 k-points) on 16 vCPUs (Intel Xeon), summing to 1.7 min.", "BoltzTraP2, band interpolation and Boltzmann transport (11 atoms, 19 bands, 423 irreducible k-points): 22 s on 4 vCPUs (Intel Xeon).", "Together these used 28 vCPU-minutes."]}}